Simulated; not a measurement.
{"formula": "CuVO3", "space_group": "R-3", "property": "barrier to an ion's migration", "of": {"ion": "Cu", "charge": 1, "mechanism": "interstitial", "path": "the easiest"}, "method": {"name": "r²SCAN in a supercell, on paths from nudged elastic bands in the learned potential PET-MAD", "program": "The DFT code, with UPET 0.3.1 and ASE 3.30 for the paths", "known_error": "For insulators' own interstitials we have compared only four barriers with measurements, and plain r²SCAN was 0.2 to 0.4 eV too low for F in three fluorites, and 0.06 for Ag in AgBr."}, "notes": ["The barrier is the least energy, above the lowest form of one isolated interstitial, at which the hops that were found join into an endless path. The energy to make the interstitial, its binding to other defects, and zero-point motion are left out.", "The supercell has 80 atoms and repeats every 9.9 Å, with the crystal's lattice held. The interstitial is made by adding Cu⁺, against a uniform background charge, so no polaron goes with it.", "The potential's own values, the hops' lengths and the size corrections come from structures that the learned potential PET-MAD relaxed and DFT didn't. The potential was trained on r²SCAN, and has no notion of charge.", "Each energy has its own size correction, for the strain between the defect and its periodic copies, which the potential finds in a cell of 320 atoms.", "Fixed settings of the search for hops, unless a run says otherwise: BFGS relaxes the defect's forms to 0.015 eV/Å or for 150 steps, whichever comes first. A band starts with 5 to 9 images between its ends, and has springs of 1 eV/Å² and the improved tangent. FIRE moves it to 0.3 eV/Å or for 25 steps, and then, with its top image climbing and looser limits for the others, to 0.04 eV/Å or for 80 steps. A band that passes a resting place is split there. A top image that hasn't settled is then moved on its own, by BFGS. A hop is given up if its ends relax to other places, if over 0.12 eV/Å is left on its top image, or if an atom jumps over 2.2 Å between images. In a larger cell BFGS relaxes each form and saddle to 0.01 eV/Å or for 110 steps, with a saddle kept from moving along its band. Any band still running 120 minutes into the search is stopped, and so is any relaxation at 180 minutes.", "Fixed settings of DFT's correction of a hop: it takes up to 10 quasi-Newton steps, which start from the potential's force constants and move no atom over 0.2 Å. They end once the next is predicted to change the energy by under 0.02 eV, or 0.06 after the last that is allowed, and that change is added. A saddle whose first forces reach 0.15 eV/Å (rms) is also tested by a step off it, if any step is left.", "The remaining notes are on the crystal's structure and ground state.", "r²SCAN puts Cu's and Ag's filled d levels too high, so such a compound's gap is typically 0.8 to 1.5 eV too narrow, and can close."], "caution": "Some of these results are doubtful; see the notes after them.", "values": {"barrier_eV": 0.05, "path_crosses_the_crystal": "along a, or along a like direction in a separate row", "hops_calculated_in_DFT": [{"between": "form C and form C", "atoms_move_by_Å": [2.74, 1.46, 0.9], "saddle_above_the_lowest_form_eV": 0.05}, {"between": "form C and form C", "atoms_move_by_Å": [1.46, 1.46, 1.27], "saddle_above_the_lowest_form_eV": 0.05}, {"between": "form C and form C", "atoms_move_by_Å": [1.46, 1.21, 0.9], "saddle_above_the_lowest_form_eV": 0.09}], "energy_above_the_lowest_form_eV": {"form A": 0.0, "form C": 0.04}, "neighbours_of_the_ion_that_moves_farthest": {"at_the_limiting_saddle": "2 O at 1.78 to 1.83 Å, 1 more O at 2.17 Å and 2 V at 2.45 to 2.65 Å", "nearest_other_atom_there": "Cu at 2.36 Å", "nearest_O_there_had_they_not_moved": "1.51 to 1.57 Å"}, "size_correction_in_the_barrier_eV": -0.04, "by_the_learned_potential_alone": {"barrier_eV": 0.17, "energies_along_the_limiting_hop_without_size_correction_eV": [0.18, 0.19, 0.17, 0.2, 0.21, 0.21, 0.21, 0.21, 0.18], "limiting_hop_bows_by_Å": 0.7}}, "structure": {"cell": {"a": 4.929, "c": 14.059}, "sites": [["Cu", "6c", 0, 0, 0.1415], ["V", "6c", 0, 0, 0.3552], ["O", "18f", 0.0078, 0.37, 0.9237]], "relaxed_in": "r²SCAN", "starting_structure": "a calculated one from the Materials Project"}, "ground_state": {"method": "r²SCAN", "program": "dft", "energy_above_hull_meV_per_atom": 0, "magnetic_order": "none"}, "notes_on_the_results": {"notes": ["As the potential relaxes it, without DFT, the interstitial can rest in several forms. Form A is at (0.00, 0.00, 0.00), with 6 O at 2.07 to 2.17 Å and 6 V at 2.84 to 2.99 Å. Form B, which is 0.18 eV higher, is at (0.11, 0.64, 0.18), with 3 O at 1.83 to 1.95 Å and 2 V at 2.41 to 2.57 Å. Form C, which is 0.15 eV higher, is a pair of Cu atoms 2.32 Å apart, in place of one on a site of Cu.", "On the potential's interstitial and saddle, r²SCAN found forces of 0.11 eV/Å (rms). Relaxing them in r²SCAN moved atoms by up to 0.07 Å. That took 1 step for the interstitial and 1 step for the saddle.", "By the potential alone, on structures that it relaxed and with its size corrections, joining hops into one network in the ab plane takes no more than its own easiest path.", "No barrier is given for all three directions, since DFT didn't settle the saddle in 10 steps from the learned potential's structure.", "In the supercell the potential has 0.24 eV for the saddle that limits its own easiest path, and on the same structures, with no atom moved, a second potential, PET-OMat, has 0.62 eV.", "The search follows a limited number of forms and hops, and can miss a lower path. Of 40 candidate hops, 24 were followed to a saddle, and 8 of those proved to be several hops in a row."]}, "run_times": {"this_property": ["The learned potential PET-MAD, relaxations and nudged elastic bands for an interstitial's hops (81 atoms, at least 24 paths, minima and saddles relaxed again with 321 atoms): 61 min on 16 vCPUs (AMD EPYC).", "The learned potential PET-MAD, finite-difference Hessian to precondition DFT's steps, 5 runs (81 atoms): 79 s to 2.0 min each on 4 vCPUs (AMD EPYC), summing to 8.8 min.", "r²SCAN single point, 10 runs (81 atoms, 9 k-points, charged cell): 18 to 31 s each on 16 vCPUs (AMD EPYC), summing to 4.3 min.", "Together these used 18 vCPU-hours."]}}